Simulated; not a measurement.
{"formula": "C4H14Al2N2O10P2", "space_group": "P2_1/c", "property": "electric field gradients and quadrupole couplings", "method": {"name": "r²SCAN+rVV10", "program": "dft", "known_error": "In our tests on 74 crystals, 83 quadrupole couplings of various elements lay typically 10% from the measured ones, and within 25% four times in five, though small ones can be far off."}, "notes": ["The gradients are for atoms at rest. Vzz is the tensor's principal value of largest size. A coupling is the size of eQVzz/h, for the isotope's tabulated quadrupole moment Q (Stone, IAEA, INDC(NDS)-0833, 2021). A site's number counts its element's sites in the structure's order.", "Our tests had no ²H, and no ¹⁴N in a molecule. Where water or a CH₃, NH₃ or NH₄ group turns, a measured coupling is an average, and can be far smaller.", "The remaining notes are on the crystal's structure and ground state.", "The gap in r²SCAN+rVV10 is typically 20 to 30% too narrow, by our tests."], "caution": "Some of these results are doubtful; see the notes after them.", "values": {"sites": {"N": {"Vzz_1e21_V_per_m2": -3.51, "asymmetry": 0.96, "isotope": "14N", "quadrupole_coupling_size_MHz": 1.73, "highest_NQR_line_MHz": 1.71}, "H1": {"Vzz_1e21_V_per_m2": 2.58, "asymmetry": 0.04, "isotope": "2H", "quadrupole_coupling_size_MHz": 0.179, "highest_NQR_line_MHz": 0.136}, "H2": {"Vzz_1e21_V_per_m2": 2.01, "asymmetry": 0.06, "isotope": "2H", "quadrupole_coupling_size_MHz": 0.139, "highest_NQR_line_MHz": 0.106}, "H3": {"Vzz_1e21_V_per_m2": 1.82, "asymmetry": 0.08, "isotope": "2H", "quadrupole_coupling_size_MHz": 0.126, "highest_NQR_line_MHz": 0.097}, "H4": {"Vzz_1e21_V_per_m2": 2.69, "asymmetry": 0.04, "isotope": "2H", "quadrupole_coupling_size_MHz": 0.186, "highest_NQR_line_MHz": 0.141}, "H5": {"Vzz_1e21_V_per_m2": 2.64, "asymmetry": 0.06, "isotope": "2H", "quadrupole_coupling_size_MHz": 0.183, "highest_NQR_line_MHz": 0.14}, "H6": {"Vzz_1e21_V_per_m2": 2.6, "asymmetry": 0.06, "isotope": "2H", "quadrupole_coupling_size_MHz": 0.179, "highest_NQR_line_MHz": 0.137}, "H7": {"Vzz_1e21_V_per_m2": 4.34, "asymmetry": 0.07, "isotope": "2H", "quadrupole_coupling_size_MHz": 0.3, "highest_NQR_line_MHz": 0.23}, "Al": {"Vzz_1e21_V_per_m2": 1.53, "asymmetry": 0.37, "Vzz_axis": "towards a neighbouring O", "isotope": "27Al", "quadrupole_coupling_size_MHz": 5.41, "highest_NQR_line_MHz": 1.58}, "C1": {"Vzz_1e21_V_per_m2": 3.4, "asymmetry": 0.36}, "C2": {"Vzz_1e21_V_per_m2": 3.34, "asymmetry": 0.36}, "P": {"Vzz_1e21_V_per_m2": -1.98, "asymmetry": 0.48}, "O1": {"Vzz_1e21_V_per_m2": 8.19, "asymmetry": 0.25, "isotope": "17O", "quadrupole_coupling_size_MHz": 5.07, "highest_NQR_line_MHz": 1.5}, "O2": {"Vzz_1e21_V_per_m2": 9.6, "asymmetry": 0.22, "isotope": "17O", "quadrupole_coupling_size_MHz": 5.94, "highest_NQR_line_MHz": 1.77}, "O3": {"Vzz_1e21_V_per_m2": 9.56, "asymmetry": 0.11, "isotope": "17O", "quadrupole_coupling_size_MHz": 5.91, "highest_NQR_line_MHz": 1.77}, "O4": {"Vzz_1e21_V_per_m2": 9.55, "asymmetry": 0.11, "isotope": "17O", "quadrupole_coupling_size_MHz": 5.91, "highest_NQR_line_MHz": 1.77}, "O5": {"Vzz_1e21_V_per_m2": 11.5, "asymmetry": 0.67, "isotope": "17O", "quadrupole_coupling_size_MHz": 7.12, "highest_NQR_line_MHz": 1.99}}}, "structure": {"cell": {"a": 8.64, "b": 6.878, "c": 9.423, "beta": 92.39}, "sites": [["N", "4e", 0.0132, 0.0484, 0.1474], ["H", "4e", 0.0044, 0.2487, 0.8999], ["H", "4e", 0.0555, 0.675, 0.3509], ["H", "4e", 0.0594, 0.0105, 0.2497], ["H", "4e", 0.1745, 0.1418, 0.8319], ["H", "4e", 0.2004, 0.2234, 0.0913], ["H", "4e", 0.2248, 0.5304, 0.562], ["H", "4e", 0.4431, 0.0936, 0.9042], ["Al", "4e", 0.463, 0.6416, 0.2224], ["C", "4e", 0.0799, 0.1213, 0.9034], ["C", "4e", 0.1431, 0.0905, 0.0536], ["P", "4e", 0.2929, 0.5989, 0.938], ["O", "4e", 0.1246, 0.606, 0.885], ["O", "4e", 0.3003, 0.5991, 0.1023], ["O", "4e", 0.3707, 0.0868, 0.3842], ["O", "4e", 0.3806, 0.7188, 0.3881], ["O", "4e", 0.4906, 0.0977, 0.8135]], "relaxed_in": "r²SCAN+rVV10", "starting_structure": "a measured one from the Crystallography Open Database"}, "ground_state": {"method": "r²SCAN+rVV10", "program": "dft", "energy_above_hull_meV_per_atom": 71, "magnetic_order": "none"}, "notes_on_the_results": {"notes": ["By Löwdin's projections, Al's p orbital along the axis of Vzz holds 0.38 electrons, and the two across it 0.40 each on average. These counts move charge from anions to cations, so they compare only between sites with like neighbours, and to about 0.03 electron. In our tests an imbalance of under 0.2 electron followed the gradient poorly.", "Where the asymmetry is near 1, Vzz's sign and axis say little."]}, "run_times": {"this_property": ["r²SCAN+rVV10 single point with electric field gradients (68 atoms, 72 k-points): 28 s on 16 vCPUs (AMD EPYC).", "r²SCAN+rVV10 single point (68 atoms, 72 k-points): 36 s on 16 vCPUs (AMD EPYC).", "Together these used 17 vCPU-minutes."]}}